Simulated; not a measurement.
{"formula": "SiP2", "space_group": "Pa-3", "property": "shifts of the vibrations at Γ with pressure", "method": {"name": "harmonic modes at Γ, from force constants by perturbation theory in r²SCAN, in cells with 2% less and more volume, with the shape and atoms relaxed", "program": "The DFT code, with our own scripts for the modes and their slopes", "known_error": "In our only test on a metal, Sb, the slope was nearly twice the measured one, while in 14 insulators without moments, half of 62 measured slopes, all under 10 cm⁻¹ per GPa, were met within 0.4."}, "notes": ["A Grüneisen parameter is −d ln ν/d ln V, and a slope is that times the frequency over the bulk modulus, both at zero pressure and 0 K.", "In our tests on 20 non-magnetic metals in r²SCAN, 1.5 times the k-points along each axis changed the highest line's Grüneisen parameter by 3% or less in 18, and by 10 and 14% in the other two.", "In our tests, two codes' Grüneisen parameters differed by up to 0.15 for lines above 170 cm⁻¹, and mostly by up to 0.4 for those from 90 to 150, and none under 90 was compared.", "The k-points can move a metal's low modes far: in our tests a denser mesh raised one by half in one metal, and made a large imaginary one real in another.", "The remaining notes are on the crystal's structure and ground state.", "A real form can lie above another if it is made at high pressure or temperature. DFT can also misrank two forms, as r²SCAN puts rutile above anatase, and hcp Co above bcc."], "caution": "Some of these results are doubtful; see the notes after them.", "structure": {"cell": {"a": 5.725}, "sites": [["Si", "4a", 0, 0, 0], ["P", "8c", 0.3914, 0.3914, 0.3914]], "relaxed_in": "r²SCAN", "starting_structure": "a measured one from the Crystallography Open Database"}, "values": {"highest_mode_slope_cm-1_per_GPa": 3.1, "highest_mode_gruneisen_parameter": 0.76, "least_gruneisen_parameter_of_modes_from_50_cm-1": 0.51, "modes": [{"frequency_cm-1": 184, "symmetry": "Au", "allowed_in": "neither Raman nor infrared", "gruneisen_parameter": 0.86, "slope_cm-1_per_GPa": 1.3, "kinetic_energy_and_motion": "P 61%, Si 39%"}, {"frequency_cm-1": 187, "symmetry": "Tu", "allowed_in": "infrared", "gruneisen_parameter": 0.57, "slope_cm-1_per_GPa": 0.9, "kinetic_energy_and_motion": "P 58%, Si 42%"}, {"frequency_cm-1": 203, "symmetry": "Eu", "allowed_in": "neither Raman nor infrared", "gruneisen_parameter": 0.51, "slope_cm-1_per_GPa": 0.9, "kinetic_energy_and_motion": "P 51%, Si 49%"}, {"frequency_cm-1": 239, "symmetry": "Tu", "allowed_in": "infrared", "gruneisen_parameter": 0.63, "slope_cm-1_per_GPa": 1.3, "kinetic_energy_and_motion": "Si 56%, P 44%"}, {"frequency_cm-1": 316, "symmetry": "Tg", "allowed_in": "Raman", "gruneisen_parameter": 1.31, "slope_cm-1_per_GPa": 3.5, "kinetic_energy_and_motion": "P 100%"}, {"frequency_cm-1": 337, "symmetry": "Tg", "allowed_in": "Raman", "gruneisen_parameter": 1.02, "slope_cm-1_per_GPa": 2.9, "kinetic_energy_and_motion": "P 100%"}, {"frequency_cm-1": 342, "symmetry": "Tu", "allowed_in": "infrared", "gruneisen_parameter": 2.1, "slope_cm-1_per_GPa": 6.0, "kinetic_energy_and_motion": "P 55%, Si 45%"}, {"frequency_cm-1": 354, "symmetry": "Eg", "allowed_in": "Raman", "gruneisen_parameter": 0.89, "slope_cm-1_per_GPa": 2.6, "kinetic_energy_and_motion": "P 100%"}, {"frequency_cm-1": 355, "symmetry": "Au", "allowed_in": "neither Raman nor infrared", "gruneisen_parameter": 1.16, "slope_cm-1_per_GPa": 3.4, "kinetic_energy_and_motion": "Si 61%, P 39%"}, {"frequency_cm-1": 367, "symmetry": "Eu", "allowed_in": "neither Raman nor infrared", "gruneisen_parameter": 2.39, "slope_cm-1_per_GPa": 7.3, "kinetic_energy_and_motion": "Si 51%, P 49%"}, {"frequency_cm-1": 367, "symmetry": "Tu", "allowed_in": "infrared", "gruneisen_parameter": 2.0, "slope_cm-1_per_GPa": 6.2, "kinetic_energy_and_motion": "Si 60%, P 40%"}, {"frequency_cm-1": 393, "symmetry": "Tu", "allowed_in": "infrared", "gruneisen_parameter": 1.75, "slope_cm-1_per_GPa": 5.8, "kinetic_energy_and_motion": "Si 66%, P 34%"}, {"frequency_cm-1": 470, "symmetry": "Ag", "allowed_in": "Raman", "gruneisen_parameter": 0.77, "slope_cm-1_per_GPa": 3.0, "kinetic_energy_and_motion": "P 100%; stretches P–P"}, {"frequency_cm-1": 489, "symmetry": "Tg", "allowed_in": "Raman", "gruneisen_parameter": 0.76, "slope_cm-1_per_GPa": 3.1, "kinetic_energy_and_motion": "P 100%; stretches P–P"}], "bulk_modulus_GPa": 120}, "measured": ["Measured on SiP2 (phase not stated): bulk modulus 128.4 GPa (298 K)."], "ground_state": {"method": "r²SCAN", "program": "dft", "energy_above_hull_meV_per_atom": 14, "magnetic_order": "none"}, "notes_on_the_results": {"notes": ["If it's really a metal, free electrons largely hide the infrared lines.", "A separate calculation of its harmonic spectrum, by frozen waves, found no imaginary mode at its own wavevectors.", "The remaining notes are on the crystal's structure and ground state.", "The crystal lies 14 meV per atom above another structure of this formula, one from the Materials Project in space group Pbam, whose strongest bonds, judged by their lengths, form layers."]}, "run_times": {"this_property": ["r²SCAN relaxation in a fixed cell, 3 runs (12 atoms, 432 k-points): from 6 s (2 steps) to 7 s (3 steps) on 16 vCPUs (AMD EPYC), summing to 19 s.", "r²SCAN DFPT Γ-point phonons with their ground state, 3 runs (12 atoms, 432 k-points): 96 s to 1.9 min each on 16 vCPUs (AMD EPYC), summing to 5.3 min.", "Together these used 90 vCPU-minutes."]}}